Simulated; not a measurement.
{"formula": "YZrFe4", "space_group": "F-43m", "property": "orbital make-up of the electronic states", "method": {"name": "r²SCAN, with Löwdin's projections of the states", "program": "our DFT code", "known_error": "In our tests on 61 crystals, our DFT code and VASP agreed within 0.05 eV on a centre and 1 point on a share nine times in ten, but another choice of orbitals often changes a share by 10 to 60% of itself, and typically moves a centre by 0.1 eV, or by 0.3 for an early metal's d and 0.7 for a metal's p."}, "notes": ["Our DFT code projects the states on free atoms' orbitals, made orthogonal by Löwdin's method, and our own script averages over energy, so counts and shares are approximate.", "A shell's centre is the mean energy of the middle 80% of its filled states, over all its element's atoms, and its marks are the means around their 10% and 90% points. Its count includes its share of the bonds, so a formally empty shell has one too.", "Energies are from the Fermi level, and states are counted down to −12 eV, or −17 for Y 4d and Zr 4d. A shell may have gaps between its marks, so its centre is a mean and needn't be a level. Weight in a distant band can pull a mark far out, and the centre too.", "Densities of states are of both spins, and are converged to about 5%, except beside narrow peaks and in dips. Those at the Fermi level are averaged over about 0.1 eV, so beside a steep edge they take in its tail.", "The rest of the states lies in shells that aren't named, such as most elements' outer s, or in no orbital, as between the atoms. Most metals' empty p shells aren't projected on, so their neighbours' counts and shares take in part of that weight.", "The d shell of Y is wide enough to take in part of the neighbours' states, so its weight in the filled states and at the Fermi level can be too high.", "The remaining notes are on the crystal's structure and ground state.", "r²SCAN puts the magnetic metals Cr, Fe and Co too low in energy beside many of their compounds, so one that has been made can seem unstable, most of all where that element is among its competing phases.", "r²SCAN can give a metal moments that are too large, or that the real one lacks, and can choose the wrong order."], "structure": {"cell": {"a": 7.231}, "sites": [["Y", "4a", 0, 0, 0], ["Zr", "4c", 0.25, 0.25, 0.25], ["Fe", "16e", 0.625, 0.625, 0.625]], "relaxed_in": "r²SCAN", "starting_structure": "a calculated one from the Materials Project"}, "values": {"filled_shells": {"Y 4d": {"electrons_per_atom": 2.4, "centre_eV": -2.15, "lower_mark_eV": -4.3, "upper_mark_eV": -0.6}, "Zr 4d": {"electrons_per_atom": 3.1, "centre_eV": -2.02, "lower_mark_eV": -4.0, "upper_mark_eV": -0.7}, "Fe 3d": {"electrons_per_atom": 6.7, "centre_eV": -2.36, "lower_mark_eV": -3.9, "upper_mark_eV": -0.8}}, "states_at_the_fermi_level_per_eV_per_atom": 0.31, "mean_states_per_eV_per_atom_in_ranges_from_the_fermi_level": {"−1.5 to 0 eV": 1.35, "−0.3 to 0 eV": 0.21, "0 to 0.3 eV": 0.44, "0 to 1.5 eV": 0.84}, "shares_at_the_fermi_level_percent": {"Fe 3d": 54, "Zr 4d": 12, "Y 4d": 10, "the rest": 24}, "states_at_the_fermi_level_per_eV_per_atom_of_its_element": {"Y 4d": 0.18, "Zr 4d": 0.23, "Fe 3d": 0.26}}, "ground_state": {"method": "r²SCAN", "program": "our DFT code", "energy_above_hull_meV_per_atom": 34, "magnetic_order": "ferrimagnetic"}, "notes_on_the_results": {"notes": ["Within 1.5 eV of the Fermi level the density of states, per eV and atom and averaged over about 0.1 eV, is highest (2.37) at −0.85 eV. It stays above half of that from −1.18 to −0.43 eV. Within 1.5 eV of the Fermi level it is lowest (0.19) at −0.15 eV."]}, "run_times": {"this_property": ["Our DFT code, r²SCAN single point with density of states (6 atoms, 9×9×9 k-mesh, 16×16×16 k-mesh for the density of states, spin-polarised): 77 s on 4 vCPUs (AMD EPYC)."]}}